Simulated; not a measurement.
{"film": "amorphous Ga–Zn oxide (Ga:Zn = 1:2)", "defect": "one N in place of an O", "series": "N atoms in place of O in amorphous Ga–Zn oxide (Ga:Zn = 1:2), from site to site", "method": "Plane-wave PAW DFT in our DFT code, at the one k-point (¼, ¼, ¼) and at the film's own fixed lattice. r²SCAN found the structures, with the middle of a smooth cutoff at 330 eV in the searches and then at 540 eV. HSE06, DD-PBE0 and HISS are single points at those structures, at 510 eV. DD-PBE0 has 1/ε∞ = 0.302 of exact exchange, by the film's calculated ε∞, and HISS is a double range-separated hybrid. An even number of electrons was relaxed without spin, and then tested for a lower magnetic state in r²SCAN, but not in the hybrids. \"HSE06, relaxed\" is no single point, but has each structure converged again in HSE06. At each charge DFT relaxed starting structures about the site. Where a first round of those gave a form of the wanted sort, with an even number of electrons, a learned potential proposed more. The lowest form of that sort was taken, which needn't be the lowest in the cell. Where hops were searched, it then settled, step by step, into any lower minimum that it reaches with its charge kept, either over less than 0.2 eV or, if that minimum is no hop away, by a way no higher than its lowest hop. The film wasn't annealed about it. At −1 it's the ion N³⁻ at the chosen O's site, or within 2.5 Å of it. At 0 that N has one hole, and at +1 it's bonded to a neighbouring O, wherever the two then lie. A lone N with two holes, or one that is bonded to several O, wasn't searched. A single hole counts as trapped if two atoms have at least 0.45 of its spin in r²SCAN, by Hirshfeld's moments. r²SCAN tends to spread a hole, and to distort the film too little about it. It may find none where a hybrid would, and the hybrids' single points may bind one too weakly. That, or a missed form, would make the correlation energy U too low. A formation energy has the Fermi level at the same method's conduction edge, counts N from ½N₂ and O from ½O₂ at rest, and has Kumagai and Oba's correction for a charge's images. A level (q/q′) is the Fermi level at which those charges' lowest forms tie. Unless they say otherwise, levels are counted from the same method's conduction edge in the perfect cell, with its atoms at rest, so a positive one is in the band. The valence edge is that cell's highest filled level, and a level under it means that the holes would rather be in the band. Two charges' forms may lie at different places, and what is calculated from both then includes the energy of that move. The edges are from a 2×2×2 mesh through Γ. Electrons that spread over more than a quarter of the atoms are the band's, and give no value. Atoms' charges and spins, lengths and harmonic wavenumbers are r²SCAN's, the last with all but the defect's own atoms held. A free energy adds the ideal gases, those atoms' modes and an O₂'s spin states, less the chosen O's three modes for each O of the film that those atoms include or replace, and no other change in the film's vibrations or edges. To see whether the glass itself had relaxed, each of r²SCAN's forms was undone and relaxed, which can miss a gain. A form one hop away wasn't, and may include one. It's the end of a hop that was recorded, and others may end lower. In, Ga and Zn count as bonded to O, F or N within 2.65, 2.35 and 2.5 Å, and to Cl within 0.35 more. Two anions are bonded within 2.1 Å, or 2.3 with Cl. A metal's count of O leaves out an added O₂. Its bond to O is broken or made if it passes that length by 0.15 Å on both sides. Coordinates are in Å from the middle of the defect's anions, or from the O that has most of a lone hole, as are a form's distances to the chosen site and to other forms. The film's change leaves out any atom that is added or taken out, with its bonds.", "film's_making": "The film is modelled by 7 cubic, periodic and stoichiometric cells of 156 atoms, with no surface and no hydrogen of their own. A learned potential cooled each from a melt, at 30 K/ps from 1,900 to 700 K, at no pressure. Most compositions were cooled more slowly, but those like this one then tend to crystallise. 1 more of this film's cells was dropped for beginning to crystallise. r²SCAN relaxed the cells to zero pressure, though a cube keeps a shear stress of about 1 GPa, and aged them: it put a vacancy (neutral, and +2) or a proton at each O, or a hydride beside each metal atom, relaxed, undid that and relaxed again, and kept any form that was over 0.04 eV lower with no O–O or metal–metal bond. A wider search can still find lower ones. A sputtered or ALD film isn't made so, and its structure may differ.", "known_errors": "At 30 sites of ten such defects in three compositions, r²SCAN's search was repeated with up to twice the starts and other random shakes. Of their 55 forms, 51 kept their energy within 0.05 eV. The other four differed by 0.3 to 0.5 eV (20 to 35% of r²SCAN's mean gap), two each way, so a search can miss a lower form. In cells four times as large, relaxed again in r²SCAN at the lower cutoff and with no new search, 55 formation energies moved by 0.13 eV, and 39 levels by 0.12 (root mean squares; both about 9% of that gap). Those of charged added O, of two holes and of two trapped electrons moved by up to 0.5. At the same structures, 16 r²SCAN levels differed in VASP by 0.04 eV, and 47 formation energies by 0.08 (root mean squares; 3 and 6% of that gap). From each method's conduction edge, 27 two-electron levels of added O, and of N, F or Cl in an O's place, lay on average 0.60 eV higher in r²SCAN than in the RPA with G₀W₀'s edge, and 0.42 higher in HSE06 (20 and 14% of G₀W₀'s gap). DD-PBE0's and HISS's differed from the RPA's by 2 and 4% of it (root mean squares).", "lab_check": "No energy or level of this defect in an amorphous film was compared with a measurement, so those and their trends with composition are unchecked. In crystals, the enthalpies of making Zn₃N₂, GaN and InN from their metals' oxides and N₂, with O₂ given off, were compared with measured ones, at 298 K and with r²SCAN's harmonic modes. HSE06's were 8% too low (0.39 eV for each N; a root mean square), which misses our bar of 0.2 eV, DD-PBE0's 8%, r²SCAN's 6% and HISS's 3%. HSE06's changes between metals were off by 22% of the measured changes, within our bar of 50%. In crystalline ZnO, the (0/−1) level's depth under the conduction edge was compared with a measured optical threshold. HSE06's was 45% too shallow (0.95 eV), which misses our bar of 0.3 eV, r²SCAN's 72%, DD-PBE0's 30% and HISS's 27%, though a threshold can overstate a level's depth. There HSE06 puts most of the neutral form's hole on N, as is observed. The level's change between oxides is unchecked. HSE06's gap of amorphous InGaZnO₄ is 21% under measured ones, and DD-PBE0's and HISS's are 8 to 9% over.", "cell": {"atoms": "Ga24 Zn48 O84", "side_Å": 12.56, "film's_density_g/cm³": 5.14}, "site": "cell 4, site 104 (Zn4), an O that was chosen at random, apart from its cell's others", "that_O_in_the_perfect_film": {"its_metals_(and_how_many_O_each_has)": "Zn at 1.90 Å (4 O), Zn at 1.92 Å (4 O), Zn at 1.95 Å (3 O), Zn at 2.04 Å (4 O)", "Bader_charge_e": -1.29, "electron's_potential_energy_over_the_mean_at_O_eV": -0.07, "atoms_within_3.5_Å_of_it_xyz": "O 0.00 0.00 0.00; Zn 0.87 0.00 1.69; Zn 1.21 -0.55 -1.39; Zn -1.86 0.09 0.59; Zn -0.13 1.87 -0.81; O 0.70 1.13 -2.41; O -2.01 1.93 0.17; O -0.14 1.41 2.54; O 2.92 0.41 -0.84; O -2.54 -1.53 1.23; O 1.48 -2.33 -1.95; O 1.57 -1.55 2.59"}, "cell's_gap_eV": {"r²SCAN": 1.69, "HSE06": 2.92, "DD-PBE0": 4.14, "HISS": 3.82, "HSE06, relaxed": 2.95}, "calculated_static_permittivity_in_the_correction": 10.6, "charges": [{"charge": "+1", "starting_structures": "33, of which 1 shared their charge with a band, or had no bond to hold it", "it_is": "N bonded to an O", "bonds": ["O–N at 1.560 Å"], "its_anions": [{"atom": "O", "its_metals_(and_how_many_O_each_has)": "Ga at 1.94 Å (4 O), Zn at 2.07 Å (4 O)", "Bader_charge_e": -0.93}, {"atom": "N", "its_metals_(and_how_many_O_each_has)": "Zn at 1.93 Å (3 O), Zn at 1.97 Å (3 O), Zn at 2.02 Å (3 O)", "Bader_charge_e": -0.89}], "from_the_chosen_site_Å": 1.87, "film's_change": {"furthest_move": "O by 0.94 Å", "move_over_0.5_Å": "5 O and 3 Zn", "bonds_broken": "4 Zn–O", "bonds_made": "5 Zn–O"}, "atoms_within_3.5_Å_xyz": "O 0.01 -0.77 0.09; N -0.01 0.77 -0.09; Ga 1.66 -1.15 1.05; Zn 0.96 1.23 -1.69; Zn 0.86 1.70 1.41; Zn -1.96 -1.33 0.33; Zn -1.70 1.80 0.33; Ga -0.25 -1.60 -2.12; O 1.24 -0.54 -2.46; O 1.64 0.15 2.33; O -1.98 -1.27 -1.68; O -2.92 0.34 0.73; O 3.18 -1.13 0.08; O -0.71 2.77 1.86", "its_own_atoms'_wavenumbers_cm⁻¹": [697, 614, 556, 459, 336, 303], "highest_filled_Kohn–Sham_level,_where_it's_over_the_valence_edge_and_lies_at_the_defect,_from_the_conduction_edge_eV": {"r²SCAN": -1.33, "HSE06": -2.47, "DD-PBE0": -3.67, "HISS": -3.33, "HSE06, relaxed": -2.35}, "formation_energy_eV": {"r²SCAN": 6.14, "HSE06": 6.38, "DD-PBE0": 6.94, "HISS": 6.94, "HSE06, relaxed": 6.38}, "of_which_the_images'_correction_in_r²SCAN_eV": 0.08, "to_add_for_a_free_energy_eV": {"against": "1 bar of N₂ and 0.2 bar of O₂"}}, {"charge": "0", "starting_structures": "8, of which 1 shared their charge with a band, or had no bond to hold it", "its_anions": [{"atom": "N", "its_metals_(and_how_many_O_each_has)": "Zn at 1.89 Å (3 O), Zn at 1.90 Å (3 O), Zn at 1.91 Å (2 O), Zn at 2.30 Å (3 O)", "Bader_charge_e": -1.19, "spin": 0.67}], "atoms_with_at_least_0.1_of_the_hole's_spin": [{"atom": "N", "its_metals_(and_how_many_O_each_has)": "Zn at 1.89 Å (3 O), Zn at 1.90 Å (3 O), Zn at 1.91 Å (2 O), Zn at 2.30 Å (3 O)", "Bader_charge_e": -1.19, "spin": 0.67, "is_the_defect's_own_atom": true}], "from_the_chosen_site_Å": 0.22, "film's_change": {"furthest_move": "Zn by 0.14 Å"}, "atoms_within_3.5_Å_xyz": "N 0.00 0.00 0.00; Zn 0.91 0.19 1.65; Zn 1.26 -0.32 -1.38; Zn -1.83 0.23 0.51; Zn -0.21 2.10 -0.93; O 0.73 1.38 -2.42; O -1.95 2.12 0.12; O -0.07 1.64 2.53; O -2.57 -1.36 1.20; O 2.97 0.64 -0.89; O 1.53 -2.10 -1.98; O 0.47 -3.23 0.57; O 1.61 -1.34 2.60; O -1.66 -2.83 -1.15", "formation_energy_eV": {"r²SCAN": 4.66, "HSE06": 4.83, "DD-PBE0": 4.86, "HISS": 4.94, "HSE06, relaxed": 4.82}}, {"charge": "−1", "starting_structures": "25", "it_is": "a nitride ion", "its_anions": [{"atom": "N", "its_metals_(and_how_many_O_each_has)": "Zn at 1.87 Å (3 O), Zn at 1.87 Å (3 O), Zn at 1.88 Å (2 O), Zn at 1.94 Å (3 O)", "Bader_charge_e": -1.51}], "from_the_chosen_site_Å": 0.04, "film's_change": {"furthest_move": "Zn by 0.23 Å"}, "atoms_within_3.5_Å_xyz": "N 0.00 0.00 0.00; Zn 0.84 0.00 1.68; Zn 1.17 -0.58 -1.35; Zn -1.82 0.04 0.50; Zn 0.07 1.81 -0.68; O 0.78 1.14 -2.45; O -2.15 1.94 0.37; O -0.07 1.43 2.67; O 2.97 0.40 -0.85; O -2.60 -1.55 1.24; O 1.51 -2.35 -1.96; O 1.57 -1.53 2.64; Zn -1.08 2.82 1.77", "its_own_atoms'_wavenumbers_cm⁻¹": [752, 604, 461], "highest_filled_Kohn–Sham_level,_where_it's_over_the_valence_edge_and_lies_at_the_defect,_from_the_conduction_edge_eV": {"r²SCAN": -0.79, "HSE06": -1.8, "DD-PBE0": -2.95, "HISS": -2.52, "HSE06, relaxed": -1.83}, "formation_energy_eV": {"r²SCAN": 3.9, "HSE06": 3.64, "DD-PBE0": 3.18, "HISS": 3.44, "HSE06, relaxed": 3.62}, "of_which_the_images'_correction_in_r²SCAN_eV": 0.16, "to_add_for_a_free_energy_eV": {"against": "1 bar of N₂ and 0.2 bar of O₂", "100 °C": -0.04}}], "between_the_charges'_forms_in_r²SCAN_Å": {"+1 and 0": 1.7, "+1 and −1": 1.9, "0 and −1": 0.2}, "levels_from_the_conduction_edge_eV": {"(+1/−1)": {"r²SCAN": -1.12, "HSE06": -1.37, "DD-PBE0": -1.88, "HISS": -1.75, "HSE06, relaxed": -1.38}, "(+1/0)": {"r²SCAN": -1.48, "HSE06": -1.55, "DD-PBE0": -2.07, "HISS": -2.0, "HSE06, relaxed": -1.57}, "(0/−1)": {"r²SCAN": -0.76, "HSE06": -1.18, "DD-PBE0": -1.68, "HISS": -1.49, "HSE06, relaxed": -1.2}}, "those_levels_over_the_valence_edge_eV": {"(+1/−1)": {"r²SCAN": 0.57, "HSE06": 1.55, "DD-PBE0": 2.26, "HISS": 2.07, "HSE06, relaxed": 1.57}, "(+1/0)": {"r²SCAN": 0.21, "HSE06": 1.36, "DD-PBE0": 2.07, "HISS": 1.81, "HSE06, relaxed": 1.38}, "(0/−1)": {"r²SCAN": 0.93, "HSE06": 1.73, "DD-PBE0": 2.46, "HISS": 2.32, "HSE06, relaxed": 1.75}}, "correlation_energy_U,_the_second_electron's_level_less_the_first's_eV": {"r²SCAN": 0.71, "HSE06": 0.37, "DD-PBE0": 0.39, "HISS": 0.51, "HSE06, relaxed": 0.37}, "stablest_of_these_charges_at_the_conduction_edge,_before_any_hop": {"r²SCAN": "−1", "HSE06": "−1", "DD-PBE0": "−1", "HISS": "−1", "HSE06, relaxed": "−1"}, "those_methods_agree_on_it": true, "formation_energy_of_this_site's_bare_vacancy,_before_any_settling_elsewhere,_by_charge_eV": {"+2": {"r²SCAN": 3.57, "HSE06": 4.01, "DD-PBE0": 5.06, "HISS": 4.91, "HSE06, relaxed": 4.02}, "0": {"r²SCAN": 3.34, "HSE06": 3.21, "DD-PBE0": 3.32, "HISS": 3.6, "HSE06, relaxed": 3.2}}, "energy_of_filling_it_from_½N₂,_with_electrons_at_the_conduction_edge_eV": {"from charge 0 to −1": {"r²SCAN": 0.55, "HSE06": 0.43, "DD-PBE0": -0.14, "HISS": -0.15, "HSE06, relaxed": 0.42}, "from charge +2 to −1": {"r²SCAN": 0.32, "HSE06": -0.36, "DD-PBE0": -1.88, "HISS": -1.47, "HSE06, relaxed": -0.39}}, "note_on_the_runs": "A run of rough relaxations has up to four, with the time of all and the steps of the longest.", "run_times": ["rough r²SCAN relaxations of a search, in our DFT code, 34 runs (156 atoms): 63 to 1,958 s each on 4 vCPUs (AMD EPYC, Intel Xeon).", "relaxations with a learned potential, and not DFT, 2 runs (156 atoms): 5 to 6 s each on one shared H100.", "r²SCAN relaxation and single point, in our DFT code, 5 runs (156 atoms): 199 to 750 s each on 8 vCPUs (AMD EPYC, Intel Xeon).", "single points in HSE06, DD-PBE0, HISS, with the search for lower states, in our DFT code, 4 runs (156 atoms): 38 to 97 s each on one H100.", "HSE06 relaxation and single point, in our DFT code, 4 runs (156 atoms): 20 to 42 s each on one H100.", "r²SCAN force constants by finite differences, in our DFT code, 3 runs (156 atoms): 162 to 323 s each on 8 vCPUs (AMD EPYC).", "the molecule N₂ in each method, with its modes, in our DFT code (2 atoms): 148 s on 8 vCPUs (AMD EPYC).", "the molecule O₂ in each method, in our DFT code (2 atoms): 43 s on one H200.", "single points in r²SCAN, HSE06, DD-PBE0, HISS, with the search for lower states, in our DFT code (156 atoms): 116 s on one H100.", "single points in HSE06, with the search for lower states, in our DFT code (156 atoms): 33 s on one H100."]}